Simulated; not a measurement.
{"formula": "Y2MgVO6", "space_group": "P2_1/c", "property": "infrared spectrum", "method": {"name": "r²SCAN+U (U = 1 eV on V), from the harmonic vibrations at Γ and the Born charges, with those charges from Berry phases, and with the electronic permittivity in HSE06", "program": "dft", "known_error": "In our tests of r²SCAN on 200 measured infrared and Raman lines of 41 crystals, half of the frequencies were within 1.6% and nine in ten within 7%, soft ones worst, but no intensity was compared with a measurement; none of those tests was on a magnet."}, "notes": ["In our tests HSE06's electronic permittivity was 5% below the measured one in MnO, and 7 to 25% below PBEsol+U's in four oxides.", "By symmetry, the optical modes are 12Ag + 12Bg, seen in Raman spectra alone; and 17Au + 16Bu, seen in infrared spectra alone.", "Only a few kinds of bond are examined in naming a mode's motion, so it may also stretch others.", "The magnetic order has less symmetry than the atoms, and the modes are averaged over its domains, so any splitting that it causes is left out.", "The lines are at their harmonic, transverse frequencies. Stability away from Γ wasn't calculated. Intensities are areas, averaged over directions and for a mole of the formula as it's written. A relative one has the largest as 100, and is null where symmetry forbids the line. Brackets give the direction of the field that is absorbed. Only the main shares of the kinetic energy are given.", "The remaining notes are on the crystal's structure and ground state.", "r²SCAN+U can choose the wrong magnetic order, or give one to a crystal that really has none.", "A U can give moments to a compound with one d electron that really has none, as it does the metal SrVO₃, and VO₂, whose ions really pair."], "caution": "Some of these results are doubtful; see the notes after them.", "values": {"infrared_active_lines": 33, "strongest_line_cm-1": 341, "its_intensity_km_per_mol": 973, "total_intensity_km_per_mol": 10347, "highest_polar_longitudinal_frequency_cm-1": 752, "lines": [{"frequency_cm-1": 97, "symmetry": "Au (∥ b)", "relative_intensity": 0, "raman_active": false, "kinetic_energy": "Y 69%, O 16%"}, {"frequency_cm-1": 135, "symmetry": "Au (∥ b)", "relative_intensity": 0, "raman_active": false, "kinetic_energy": "Y 84%"}, {"frequency_cm-1": 144, "symmetry": "Bg", "relative_intensity": null, "raman_active": true, "kinetic_energy": "Y 94%"}, {"frequency_cm-1": 146, "symmetry": "Bu (⊥ b)", "relative_intensity": 4, "raman_active": false, "kinetic_energy": "Y 74%, V 20%"}, {"frequency_cm-1": 150, "symmetry": "Ag", "relative_intensity": null, "raman_active": true, "kinetic_energy": "Y 93%"}, {"frequency_cm-1": 165, "symmetry": "Ag", "relative_intensity": null, "raman_active": true, "kinetic_energy": "Y 91%"}, {"frequency_cm-1": 174, "symmetry": "Ag", "relative_intensity": null, "raman_active": true, "kinetic_energy": "Y 81%, O 19%"}, {"frequency_cm-1": 179, "symmetry": "Bg", "relative_intensity": null, "raman_active": true, "kinetic_energy": "Y 67%, O 33%"}, {"frequency_cm-1": 179, "symmetry": "Bu (⊥ b)", "relative_intensity": 89, "raman_active": false, "kinetic_energy": "O 58%, Y 29%"}, {"frequency_cm-1": 201, "symmetry": "Au (∥ b)", "relative_intensity": 0, "raman_active": false, "kinetic_energy": "O 46%, Y 23%, V 18%"}, {"frequency_cm-1": 208, "symmetry": "Bu (⊥ b)", "relative_intensity": 50, "raman_active": false, "kinetic_energy": "Y 34%, O 28%, V 24%"}, {"frequency_cm-1": 215, "symmetry": "Bg", "relative_intensity": null, "raman_active": true, "kinetic_energy": "Y 94%"}, {"frequency_cm-1": 219, "symmetry": "Bu (⊥ b)", "relative_intensity": 29, "raman_active": false, "kinetic_energy": "O 30%, Y 27%, V 24%"}, {"frequency_cm-1": 235, "symmetry": "Au (∥ b)", "relative_intensity": 0, "raman_active": false, "kinetic_energy": "V 54%, O 28%, Mg 16%"}, {"frequency_cm-1": 244, "symmetry": "Au (∥ b)", "relative_intensity": 59, "raman_active": false, "kinetic_energy": "Y 45%, O 31%, V 17%"}, {"frequency_cm-1": 266, "symmetry": "Bg", "relative_intensity": null, "raman_active": true, "kinetic_energy": "O 82%, Y 18%"}, {"frequency_cm-1": 275, "symmetry": "Ag", "relative_intensity": null, "raman_active": true, "kinetic_energy": "O 79%, Y 21%"}, {"frequency_cm-1": 284, "symmetry": "Au (∥ b)", "relative_intensity": 52, "raman_active": false, "kinetic_energy": "O 55%, V 22%, Mg 22%"}, {"frequency_cm-1": 304, "symmetry": "Bg", "relative_intensity": null, "raman_active": true, "kinetic_energy": "O 95%"}, {"frequency_cm-1": 305, "symmetry": "Au (∥ b)", "relative_intensity": 10, "raman_active": false, "kinetic_energy": "O 49%, Mg 35%"}, {"frequency_cm-1": 309, "symmetry": "Ag", "relative_intensity": null, "raman_active": true, "kinetic_energy": "O 93%"}, {"frequency_cm-1": 316, "symmetry": "Bu (⊥ b)", "relative_intensity": 56, "raman_active": false, "kinetic_energy": "O 64%, V 17%, Mg 16%"}, {"frequency_cm-1": 327, "symmetry": "Au (∥ b)", "relative_intensity": 7, "raman_active": false, "kinetic_energy": "O 77%"}, {"frequency_cm-1": 341, "symmetry": "Bu (⊥ b)", "relative_intensity": 100, "raman_active": false, "kinetic_energy": "O 36%, V 33%, Mg 29%"}, {"frequency_cm-1": 344, "symmetry": "Bu (⊥ b)", "relative_intensity": 44, "raman_active": false, "kinetic_energy": "Mg 52%, O 31%"}, {"frequency_cm-1": 344, "symmetry": "Ag", "relative_intensity": null, "raman_active": true, "kinetic_energy": "O 98%"}, {"frequency_cm-1": 345, "symmetry": "Bg", "relative_intensity": null, "raman_active": true, "kinetic_energy": "O 92%"}, {"frequency_cm-1": 353, "symmetry": "Bu (⊥ b)", "relative_intensity": 53, "raman_active": false, "kinetic_energy": "O 63%, V 21%"}, {"frequency_cm-1": 368, "symmetry": "Au (∥ b)", "relative_intensity": 40, "raman_active": false, "kinetic_energy": "Mg 53%, O 43%"}, {"frequency_cm-1": 376, "symmetry": "Bg", "relative_intensity": null, "raman_active": true, "kinetic_energy": "O 93%"}, {"frequency_cm-1": 390, "symmetry": "Bu (⊥ b)", "relative_intensity": 9, "raman_active": false, "kinetic_energy": "O 48%, Mg 27%, V 20%"}, {"frequency_cm-1": 396, "symmetry": "Au (∥ b)", "relative_intensity": 53, "raman_active": false, "kinetic_energy": "O 52%, V 28%, Mg 19%"}, {"frequency_cm-1": 399, "symmetry": "Au (∥ b)", "relative_intensity": 17, "raman_active": false, "kinetic_energy": "V 34%, O 29%, Mg 29%"}, {"frequency_cm-1": 403, "symmetry": "Bu (⊥ b)", "relative_intensity": 84, "raman_active": false, "kinetic_energy": "Mg 40%, O 38%, V 21%"}, {"frequency_cm-1": 411, "symmetry": "Au (∥ b)", "relative_intensity": 48, "raman_active": false, "kinetic_energy": "O 52%, Mg 40%"}, {"frequency_cm-1": 418, "symmetry": "Ag", "relative_intensity": null, "raman_active": true, "kinetic_energy": "O 96%"}, {"frequency_cm-1": 432, "symmetry": "Bu (⊥ b)", "relative_intensity": 95, "raman_active": false, "kinetic_energy": "O 45%, V 26%, Mg 26%"}, {"frequency_cm-1": 448, "symmetry": "Ag", "relative_intensity": null, "raman_active": true, "kinetic_energy": "O 100%"}, {"frequency_cm-1": 452, "symmetry": "Bu (⊥ b)", "relative_intensity": 15, "raman_active": false, "kinetic_energy": "Mg 42%, O 36%, V 18%"}, {"frequency_cm-1": 461, "symmetry": "Au (∥ b)", "relative_intensity": 28, "raman_active": false, "kinetic_energy": "O 50%, V 25%, Mg 20%"}, {"frequency_cm-1": 471, "symmetry": "Ag", "relative_intensity": null, "raman_active": true, "kinetic_energy": "O 100%"}, {"frequency_cm-1": 473, "symmetry": "Ag", "relative_intensity": null, "raman_active": true, "kinetic_energy": "O 100%", "motion": "stretches V–O"}, {"frequency_cm-1": 479, "symmetry": "Bg", "relative_intensity": null, "raman_active": true, "kinetic_energy": "O 99%"}, {"frequency_cm-1": 491, "symmetry": "Bg", "relative_intensity": null, "raman_active": true, "kinetic_energy": "O 99%"}, {"frequency_cm-1": 501, "symmetry": "Au (∥ b)", "relative_intensity": 3, "raman_active": false, "kinetic_energy": "O 85%"}, {"frequency_cm-1": 508, "symmetry": "Bu (⊥ b)", "relative_intensity": 2, "raman_active": false, "kinetic_energy": "O 88%", "motion": "stretches V–O"}, {"frequency_cm-1": 517, "symmetry": "Ag", "relative_intensity": null, "raman_active": true, "kinetic_energy": "O 100%", "motion": "stretches V–O"}, {"frequency_cm-1": 517, "symmetry": "Bu (⊥ b)", "relative_intensity": 2, "raman_active": false, "kinetic_energy": "O 95%"}, {"frequency_cm-1": 540, "symmetry": "Au (∥ b)", "relative_intensity": 18, "raman_active": false, "kinetic_energy": "O 92%", "motion": "stretches V–O"}, {"frequency_cm-1": 547, "symmetry": "Bg", "relative_intensity": null, "raman_active": true, "kinetic_energy": "O 100%"}, {"frequency_cm-1": 552, "symmetry": "Au (∥ b)", "relative_intensity": 8, "raman_active": false, "kinetic_energy": "O 93%", "motion": "stretches V–O"}, {"frequency_cm-1": 569, "symmetry": "Bu (⊥ b)", "relative_intensity": 43, "raman_active": false, "kinetic_energy": "O 94%", "motion": "stretches V–O"}, {"frequency_cm-1": 574, "symmetry": "Bu (⊥ b)", "relative_intensity": 44, "raman_active": false, "kinetic_energy": "O 87%", "motion": "stretches V–O"}, {"frequency_cm-1": 626, "symmetry": "Bg", "relative_intensity": null, "raman_active": true, "kinetic_energy": "O 98%", "motion": "stretches V–O"}, {"frequency_cm-1": 633, "symmetry": "Au (∥ b)", "relative_intensity": 1, "raman_active": false, "kinetic_energy": "O 71%, V 24%", "motion": "stretches V–O"}, {"frequency_cm-1": 700, "symmetry": "Bg", "relative_intensity": null, "raman_active": true, "kinetic_energy": "O 98%", "motion": "stretches V–O"}, {"frequency_cm-1": 705, "symmetry": "Ag", "relative_intensity": null, "raman_active": true, "kinetic_energy": "O 100%", "motion": "stretches V–O"}]}, "structure": {"cell": {"a": 5.282, "b": 5.609, "c": 9.129, "beta": 124.96}, "sites": [["Y", "4e", 0.2265, 0.0688, 0.7482], ["Mg", "2a", 0, 0, 0], ["V", "2d", 0.5, 0, 0.5], ["O", "4e", 0.1455, 0.1906, 0.4463], ["O", "4e", 0.2529, 0.7036, 0.4398], ["O", "4e", 0.3708, 0.0366, 0.2623]], "relaxed_in": "r²SCAN+U (U = 1 eV on V)", "starting_structure": "a calculated one from the Alexandria database"}, "ground_state": {"method": "r²SCAN+U", "program": "dft", "energy_above_hull_meV_per_atom": 5, "magnetic_order": "antiferromagnetic"}, "notes_on_the_results": {"notes": ["The second strongest line, at 432 cm⁻¹, is 95% as strong as the strongest, so a small error could make them change places.", "The Born charges, as means over directions and each element's atoms, are 3.85 for Y, 2.41 for Mg, 4.83 for V and −2.49 for O. A line's dipole needn't follow from the mean Born charges, since their principal values run from −3.62 to −1.70 for O."]}, "run_times": {"this_property": ["r²SCAN+U finite-difference Γ-point phonons with their ground state (40 atoms, 48 k-points, spin-polarised): 88 min on 16 vCPUs (AMD EPYC).", "r²SCAN+U single point with Berry-phase polarisation, 61 runs (40 atoms, 140 k-points, spin-polarised): 1.8 to 8.2 min each on 16 vCPUs, summing to 3.6 h.", "HSE06 single point (40 atoms, 16 k-points, spin-polarised): 28 min on 16 vCPUs (Intel Xeon).", "HSE06 DFPT permittivity and Born charges with their ground state (40 atoms, 16 k-points, further k-points of its own for the field's response, spin-polarised): 22 min on 32 vCPUs (Intel Xeon).", "Together these used 101 vCPU-hours."]}}